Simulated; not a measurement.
{"step": "cyclo[CH(SiI3)CHCHCHCH]* → (Cp)* + SiI3*", "abbreviations": {"Cp": "cyclopentadienyl, C5H5"}, "face": "PtSi(011)", "about": "Part of a network of reactions for the thermal atomic layer deposition of PtSi on itself. The slab was cut from the crystal at rev-vdW-DF2's lattice (a = 5.657, b = 3.626, c = 5.967 Å), and is 8.2 Å thick, with its lowest 50% of atoms held and Si outermost. In rev-vdW-DF2 it had the lowest surface energy of 37 endings of 9 low-index faces that aren't polar, each in its smallest cell, at chemical potentials midway between those of the film's equilibria with its two neighbouring solids. In rev-vdW-DF2's tests of this slab with Cl, CO and an adatom, a finer k-mesh than the energies' moved an energy of adsorption by up to 0.02 eV (1.4%), and more held layers by 0.11 eV (9.7%), where the percentages are of those energies' mean size.", "method": "Plane-wave PAW DFT in our DFT code. rev-vdW-DF2 made the structures and vibrations, from starts that learned potentials proposed, and r²SCAN+rVV10, optB88-vdW and RPBE are single points on those structures. optB88-vdW is close kin to rev-vdW-DF2, so their agreement shows little, and RPBE has no dispersion, so it binds large fragments too weakly. A star marks what is adsorbed. Each fragment is alone in its cell on a clean face, where a film that grows is crowded and rough. Energies are electronic, with no zero-point energy unless they say so. The slab is Pt48Si48, with its lowest 48 atoms held, in a cell of 1.58 nm² by 27.5 Å, with a dipole correction. Its k-mesh is 2×2 shifted for structures and 2×2 shifted for energies, which are extrapolated from a Gaussian smearing of 0.2 eV. Each energy had a search for lower electronic states. rev-vdW-DF2's also tested for a magnet, and the other methods have spin only where it found one. Wavenumbers are with the slab held still, so by the reduced mass the stretch of a bond to one of its atoms is too low, by up to about half where that atom is much the lighter. Reactants and products are each at their lowest found, and apart, from runs that aren't among those timed here. For a metal complex that any cycle doses, a whole silane, H2, O2, O3 and N2O, that is only among the forms in which it lands from the gas. Free molecules and solids were relaxed in rev-vdW-DF2 too, in cells and meshes of their own, and each method has one cutoff for them and the slab. Atoms count as bonded within 1.22 times the sum of their covalent radii plus 0.1 Å, and hollows of different stacking aren't told apart.", "search": "The learned potential PET-MAD began 18 scans and 40 guesses with the bonds half made, and refined the lowest, which it also tried at 24 other places. Another learned potential climbed from 32 copies of the lowest tops. DFT tried 3 of the lowest paths, and a lower one may exist. Moves between sites and conformers are taken to be faster than the step. One calculator jumped between all these structures, which is the likely cause of any warning on its trajectory's energy.", "known_errors": ["Against 15 barriers of small molecules on Ru, Rh, Ir and NiAl, derived from measurements (three are those of functionals that match molecular beams, one of them RPBE), the mean absolute error was 0.41 eV (46% of the mean size) in rev-vdW-DF2, 0.50 (55%) in r²SCAN+rVV10, 0.35 (39%) in optB88-vdW and 0.16 (18%) in RPBE. On average rev-vdW-DF2 put the 7 from the gas 0.56 eV (77%) too low, the 5 splittings on the surface 0.29 eV (31%) too low and the 3 recombinations 0.28 eV (22%) too high. In rev-vdW-DF2, 29 differences between them of over 0.2 eV (0.87 on average) were 58% off, and 86% had the right sign. So rev-vdW-DF2 missed our pass mark (0.2 eV and 25%, with differences under 50% off and 85% right in sign). RPBE met it. Trends between faces are barely tested. No measured case had a halogen, a precursor or a large ligand, or was on Mo or a silicide.", "A random 162 steps were searched again on PET-MAD alone, about three times as hard and from another seed. In rev-vdW-DF2 its top was over 0.1 eV lower (about 14% of a typical barrier) in 24, and that much higher in 11. Only 10 of the lower ones were converged saddles that lead to the products, and those were at most 0.5 eV lower.", "As a test of the program alone, VASP made r²SCAN+rVV10 single points on the same structures for 1099 steps of smaller fragments without spin. Its barriers differed from our DFT code's by a mean 0.004 eV (0.6% of their mean size), and by at most 0.03."], "outcome": "The top is a saddle that was converged on DFT's forces, with a negative curvature along its mode. DFT relaxations from its two sides gave the structures before and after it. Those could stop at 0.05 eV/Å, so either may be a shelf and no true minimum.", "top_above_the_reactants_eV": {"rev-vdW-DF2": 1.25, "r²SCAN+rVV10": 1.48, "optB88-vdW": 1.26, "RPBE": 1.21, "range": "0.27 eV, 21% of their mean size (0.23 eV without RPBE)"}, "top_above_the_free_molecule_eV": {"rev-vdW-DF2": -1.09, "r²SCAN+rVV10": -1.25, "optB88-vdW": -1.16, "RPBE": 0.39, "range": "1.64 eV, 169% of their mean size (0.16 eV without RPBE)", "signs": "differ, but only by RPBE's"}, "reaction_energy_eV": {"rev-vdW-DF2": -0.18, "r²SCAN+rVV10": -0.23, "optB88-vdW": -0.09, "RPBE": -0.2, "range": "0.14 eV, 80% of their mean size (0.14 eV without RPBE)", "signs": "agree"}, "rates": {"about": "By transition-state theory, at kT/h over the highest in free energy of the top and the two sides, with no tunnelling, diffusion or count of equivalent paths. Where two fragments meet, a constant is per site, and is to be multiplied by both coverages. The adsorbate's atoms vibrate harmonically on a rigid slab, with imaginary modes and those under 50 cm⁻¹ raised to that, which understates the entropy of what is loosely bound.", "°C": [200, 300, 400], "forward": {"rev-vdW-DF2_zero_point_change_to_the_top_eV": -0.08, "rev-vdW-DF2_prefactor_over_the_top_at_300_°C_per_s": "4.2e+13", "log10_rate_constant_per_s": {"rev-vdW-DF2": [1.1, 3.3, 5.0], "r²SCAN+rVV10": [-1.4, 1.3, 3.2], "optB88-vdW": [0.9, 3.2, 4.9], "RPBE": [1.5, 3.7, 5.3], "range": [2.9, 2.4, 2.1], "range_without_RPBE": [2.5, 2.0, 1.8]}}, "backward": {"rev-vdW-DF2_zero_point_change_to_the_top_eV": -0.04, "rev-vdW-DF2_prefactor_over_the_top_at_300_°C_per_s": "1.4e+13", "log10_rate_constant_per_s": {"rev-vdW-DF2": [-1.7, 1.0, 2.8], "r²SCAN+rVV10": [-4.7, -1.5, 0.7], "optB88-vdW": [-0.9, 1.6, 3.4], "RPBE": [-1.5, 1.1, 3.0], "range": [3.8, 3.1, 2.7], "range_without_RPBE": [3.8, 3.1, 2.7]}}, "from_the_gas": {"about": "Of an ideal gas that is trapped at every collision, and then either leaves or takes this step, on 15 sites a nm².", "collisions_per_site_and_s_at_10_Pa": [3700.0, 3400.0, 3100.0], "log10_chance_per_collision": {"rev-vdW-DF2": [0.0, 0.0, 0.0], "r²SCAN+rVV10": [0.0, 0.0, 0.0], "optB88-vdW": [0.0, 0.0, 0.0], "RPBE": [-10.5, -9.7, -9.0], "range": [10.5, 9.7, 9.0], "range_without_RPBE": [0.0, 0.0, 0.0]}}}, "in_rev-vdW-DF2": {"apart": {"cyclo[CH(SiI3)CHCHCHCH]*": "C to 1 Si (×2)", "(Cp)*": "C to 1 Si (×2); C to 1 Pt", "SiI3*": "Si to 1 Si"}, "along_the_path": {"before": {"eV_against_the_top_on_the_structures_mesh": -1.21, "parting_Si2–C5_Å": 1.89, "bonded": "C to 1 Si (×2)"}, "top": {"eV_against_the_top_on_the_structures_mesh": 0.0, "parting_Si2–C5_Å": 2.78, "bonded": "I to 1 Si; C to 1 Si (×2)"}, "after": {"eV_against_the_top_on_the_structures_mesh": -0.77, "parting_Si2–C5_Å": 3.33, "bonded": "I to 1 Si (×2); C to 1 Pt; C to 1 Si (×2)"}}, "at_the_top": {"bonds_to_the_slab_Å": {"I3–Si(s)": [2.61], "C7–Si(s)": [2.06], "C13–Si(s)": [2.0]}, "own_bonds_Å": {"I1–Si2": 2.56, "Si2–I3": 2.89, "Si2–I4": 2.53, "C5–C7": 1.47, "C7–C9": 1.48, "C9–C11": 1.35, "C5–C13": 1.48, "C11–C13": 1.49}, "bader_charge_e": -1.08, "bader_charges_e": {"I1": -0.41, "Si2": 0.83, "I3": -0.33, "I4": -0.41, "C5": -0.1, "C7": -0.44, "C9": -0.03, "C11": -0.03, "C13": -0.51}, "work_function_eV": {"clean": 5.07, "with_it": 4.94}, "largest_move_of_a_slab_atom_Å": 0.13, "wavenumbers_cm-1": "41i 14 19 27 29 38 61 72 86 96 122 144 159 192 220 274 304 309 557 603 739 745 790 795 862 871 903 951 961 989 1008 1094 1206 1242 1255 1337 1527 2955 2994 3066 3113 3132", "structure_Å": "I1 0.00 0.00 3.12; Si2 -2.11 -1.27 3.81; I3 -1.57 -3.75 2.44; I4 -1.57 -2.25 6.09; C5 -3.71 -0.37 1.72; H6 -3.00 -1.12 1.37; C7 -5.15 -0.61 1.92; H8 -5.46 -1.56 2.38; C9 -5.65 0.67 2.47; H10 -6.68 0.82 2.81; C11 -4.70 1.63 2.40; H12 -4.82 2.68 2.67; C13 -3.45 1.08 1.80; H14 -2.47 1.39 2.21; Si(s) -1.02 -3.84 -0.11; Si(s) -5.78 -0.83 -0.02; Si(s) -3.40 1.68 -0.10"}}, "notes": ["cyclo[CH(SiI3)CHCHCHCH]* is taken as it lands from the gas, with no full bond from its Si to the slab. A form with one may be much lower, and may be the one in which it lands on another face."], "doubts": ["Some of these results are doubtful; see the notes after them."], "notes_on_the_results": {"doubts": ["SiI3* has a pose 0.46 eV lower in rev-vdW-DF2 that counts as broken, though its Si–I distance is only 3.31 Å, so its energy depends on where a bond is taken to end."]}, "run_times": ["a search for a fragment's poses with the learned potential PET-MAD (110 atoms): 1,013 s on 16 vCPUs (AMD EPYC).", "a search for a step's saddles with the learned potential PET-MAD (110 atoms): 2,186 s on 16 vCPUs (AMD EPYC).", "rev-vdW-DF2 search for a saddle and its ends in our DFT code, with the learned potential PET-MAD choosing the steps, 2 runs (110 atoms): 1,148 to 1,160 s each on 16 vCPUs (AMD EPYC).", "rev-vdW-DF2 relaxation of a slab in our DFT code (96 atoms): 43 s on 16 vCPUs (AMD EPYC).", "rev-vdW-DF2 single point on a slab in our DFT code, with a search for lower electronic states, 3 runs (96 to 110 atoms): 36 to 480 s each on 16 vCPUs (AMD EPYC, Intel Xeon).", "r²SCAN+rVV10 single point on a slab in our DFT code, with a search for lower electronic states, 2 runs (96 to 110 atoms): 139 to 188 s each on 16 vCPUs (AMD EPYC).", "optB88-vdW single point on a slab in our DFT code, with a search for lower electronic states, 2 runs (96 to 110 atoms): 39 to 324 s each on 16 vCPUs (AMD EPYC, Intel Xeon).", "RPBE single point on a slab in our DFT code, with a search for lower electronic states, 2 runs (96 to 110 atoms): 25 to 41 s each on 16 vCPUs (AMD EPYC).", "searches for saddles and their ends with a learned potential, and not DFT (110 atoms): 40 s on one shared H100.", "rev-vdW-DF2 force constants of an adsorbate by finite differences in our DFT code, 3 runs (110 atoms): 776 to 933 s each on 16 vCPUs (AMD EPYC)."]}